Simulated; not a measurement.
{"formula": "ZnTe", "space_group": "F-43m", "property": "point defect", "of": {"defect": "interstitial Mo"}, "method": {"name": "HSE06 supercell at one k-point, with the atoms relaxed from where r²SCAN+rVV10 left them after a search in PBEsol, and corrected for its size, with r²SCAN+rVV10's changes of energy in a larger supercell of 128 atoms", "program": "VASP 6.6.1, with our DFT code for the band gap and the permittivities, and pydefect 0.10.1 for the correction", "known_error": "Twelve levels of V to Ni in five semiconductors, none an oxide or halide, lay 0.2 eV too near the valence band on average and up to 0.75; those tests had no larger supercell, no relaxation in the hybrid and no 4d or 5d guest. This method failed a later check on impurities of many sorts, though it would have passed without the cases in Ge. It missed 11 of 52 measured levels, and we allowed at most a fifth. With each missed one put at a band edge, it was off by 17% of the gap on average, and a guess of mid-gap by 24%. That leaves out 54 more, which it hadn't settled or hadn't been run for. Of the 33 in hosts other than Ge it missed 2, and was off by 9%, against that guess's 24%."}, "notes": ["Charges from +4 to −4 were calculated, in a supercell of 54 atoms whose images lie 12.9 Å apart. There, at one mean-value k-point, away from Γ, VASP relaxed 36 defect structures with PBEsol, and then, with r²SCAN+rVV10, the best at each charge that the defect held. A relaxation stops, often at its first step in the second functional, once it is predicted to gain under 4 meV more in the first or 8 meV in the second, and that gain is counted. One that runs out of steps may have up to 50 meV left. The size correction (after Kumagai and Oba) uses a static permittivity of 10.3.", "Each charge's spin was chosen at a k-point that splits degenerate levels, and in PBEsol unless another came close there, so a higher one may be the true one. Only its likeliest places were calculated, so a lower one may have been missed. Only the nearest neighbours are listed, so longer bonds may be left out.", "The remaining notes are on the crystal's structure and ground state.", "The gap in r²SCAN+rVV10 is typically 20 to 30% too narrow, by our tests.", "With spin–orbit coupling a gap in r²SCAN+rVV10 is usually too narrow, so it needn't be nearer the real one than the gap without."], "caution": "Some of these results are doubtful; see the notes after them.", "structure": {"cell": {"a": 6.082}, "sites": [["Zn", "4a", 0, 0, 0], ["Te", "4c", 0.25, 0.25, 0.25]], "relaxed_in": "r²SCAN+rVV10", "starting_structure": "a measured one from the Crystallography Open Database"}, "values": {"host_band_gap_eV": 2.32, "stable_charges": [3, 2, 1, 0], "transition_levels": [{"charges": "+3/+2", "above_valence_band_eV": 0.16, "below_conduction_band_eV": 2.16}, {"charges": "+2/+1", "above_valence_band_eV": 0.79, "below_conduction_band_eV": 1.53}, {"charges": "+1/0", "above_valence_band_eV": 1.44, "below_conduction_band_eV": 0.88}], "capture_of_a_carrier": {"charge_before": 0, "captures": "hole", "zero_phonon_line_eV": 1.44, "relaxation_energy_eV": 0.23, "mean_phonon_energy_meV": 20, "huang_rhys_factor": 11.6, "classical_barrier_to_nonradiative_capture_eV": 1.59, "emission_peak_if_radiative_eV": 1.21, "emission_width_at_300_K_eV": 0.26}}, "ground_state": {"method": "r²SCAN+rVV10", "program": "our DFT code", "energy_above_hull_meV_per_atom": 0, "magnetic_order": "none"}, "notes_on_the_results": {"notes": ["VASP then relaxed the perfect cell and ten of the defect's structures in HSE06, on the same lattice but without dispersion forces. The perfect cell's atoms hardly moved. The valence-band top is the perfect cell's highest level, moved by r²SCAN's step from its k-point to the true top, and the gap of 2.3 eV is HSE06's by our DFT code. These values leave out spin–orbit coupling, which narrows the ground state's gap by 0.28 eV.", "With r²SCAN+rVV10, VASP also relaxed the states that are stable or nearly so in a larger supercell, of 128 atoms whose images lie 17.2 Å apart, and corrected them likewise. That changed their energies by −0.07 eV at +3, −0.01 eV at +2, +0.02 eV at +1, 0.00 eV at 0 and −0.02 eV at −1. HSE06 wasn't run in that cell, and its energies at those charges are given the same changes.", "As the Fermi level rises through the gap, the defect's charge goes from +3 to +2, then +1, then 0. (+3/+2) lies 0.16 eV above the valence-band top and 2.16 eV below the conduction-band bottom. (+2/+1) lies 0.79 eV above the valence-band top and 1.53 eV below the conduction-band bottom. (+1/0) lies 1.44 eV above the valence-band top and 0.88 eV below the conduction-band bottom. No negative state was found to be stable in the gap.", "Counting from the valence-band top, the study from r²SCAN+rVV10's energies, in the same gap, has (+3/+2) at 0.15 eV; (+2/+1) at 0.69 eV; (+1/0) at 1.29 eV.", "At a charge of +3, with three unpaired electrons and 96% of the atoms' spin on one Mo, it has 4 Zn at 2.88 Å and 6 Te at 2.97 Å. At a charge of +2, with two unpaired electrons and 93% of the atoms' spin on one Mo, it has 4 Zn at 2.72 to 2.89 Å and 6 Te at 2.96 to 3.05 Å. At a charge of +1, with one unpaired electron and 90% of the atoms' spin on one Mo, it has 4 Zn at 2.67 to 2.87 Å and 6 Te at 2.96 to 3.04 Å. At a charge of 0, it has 4 Zn at 2.67 to 2.72 Å and 6 Te at 3.03 Å.", "The defect's own relaxation in HSE06 gained 0.03 eV at +4, 0.03 eV at +3, 0.03 eV at +2, 0.02 eV at +1, 0.01 eV at 0, 0.04 eV at −1, 0.03 eV at −2, 0.02 eV at −3 and 0.03 eV at −4.", "At a charge of 0 the defect can capture a hole from the valence-band top, which frees 1.44 eV. The atoms then move, by 2.9 amu^½ Å in mass-weighted distance, and give 0.23 eV to phonons, so the emission peaks at 1.21 eV. Of that relaxation, 0.08 eV is the correction for the cell's size, mostly for the ions' polarisation beyond it. The motion and its forces are only those within the cell. By the forces that set off that motion, the phonons' mean energy is 20 meV, and so the Huang–Rhys factor is 12. That makes the band 0.16 eV wide at half its height in the cold, and 0.26 eV at 300 K. The two states' parabolas cross 1.6 eV up, which is the classical barrier to capture without light. Any error in HSE06's gap passes into these energies. Stiff modes rule the phonons' mean energy, so the Huang–Rhys factor is a lower bound. This isn't the light of a transition within Mo's own d or f shells, which wasn't calculated. In our one test, HSE06 put the emission of C in GaN 0.6 eV too low.", "At a charge of −4 at least one starting structure didn't settle, or rearranged the whole cell, and is left out. Where Mo has a partly filled d or f shell, its levels are less sure, since its starting structures and spins come from semilocal functionals, and a hybrid too can misplace such a shell. That near the valence-band top, and at so high a charge, (+3/+2) may not lie in the gap at all, given the error of the correction for the cell's size.", "The functionals r²SCAN+rVV10, HSE06 and DD-RSH-CAM agree that this defect can turn positive (a donor level), and that it is stable at a charge of +3, +2, +1 and 0. A level counts here however deep it is, and needn't dope the crystal. Of the levels that can be compared, (+3/+2) differs most: r²SCAN+rVV10, HSE06 and DD-RSH-CAM put it 6%, 7% and 15% of the way up their gaps, and differ by 9% of the gap. These results aren't independent: each hybrid starts from r²SCAN+rVV10's structures and spins and tries no other charge, and r²SCAN+rVV10 takes HSE06's band edges.", "Across a series of dopants between the atoms in this crystal, r²SCAN+rVV10 and HSE06 mostly agree on the trend of the levels that both give as values. Among 5 dopants, 12 pairs of those levels have the same charges and lie at least 5% of the gap apart in some functional, and both put 11 of these pairs in the same order. That leaves out any level that one of them doesn't settle, on which they may agree less. DD-RSH-CAM has too few of those levels to be compared."]}, "run_times": {"this_property": ["Our DFT code, r²SCAN single point, 2 runs (2 atoms): 4 s (6×6×6 k-mesh) and 5 s (9×9×9 k-mesh) on 4 vCPUs (AMD EPYC).", "Our DFT code, r²SCAN single point with band energies, 3 runs (2 atoms): from 3 s (6×6×6 k-mesh, bands at 9 k-points) to 4 s (6×6×6 k-mesh, bands at 45 k-points) on 4 vCPUs (AMD EPYC), summing to 10 s.", "Our DFT code, HSE06 single point with band energies (2 atoms, 6×6×6 k-mesh, bands at 3 k-points): 14 s on 16 vCPUs (AMD EPYC).", "Our DFT code, r²SCAN DFPT Γ-point phonons, permittivity and Born charges with their ground state (2 atoms, 7×7×7 k-mesh, further k-points of its own for the field's response): 13 s on 4 vCPUs (AMD EPYC).", "pydefect, finite-size charge corrections, 57 runs: 1 to 4 s each on 4 vCPUs, summing to 2.1 min.", "Its runs, timed or not, include those on the perfect crystal, and the semilocal search for the defect's structures."]}}